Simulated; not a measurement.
{"formula": "Cu2CdSiSeS3", "space_group": "Cm", "property": "point defect", "of": {"defect": "N on Se's site"}, "method": {"name": "HSE06 supercell at one k-point, with the atoms held where r²SCAN left them after a search in PBEsol, and corrected for its size", "program": "VASP 6.6.1, with our DFT code for the band gap and the permittivities, and pydefect 0.10.1 for the correction", "known_error": "Only two deep acceptors' levels were checked, which were 0.06 and 0.13 eV deeper than measured; it binds localised holes less deeply than our study in r²SCAN, by up to 2 eV in the widest gaps."}, "notes": ["Charges from +1 to −1 were calculated, in a supercell of 48 atoms whose images lie 10.1 Å apart. There, at one mean-value k-point, away from Γ, VASP relaxed eight defect structures with PBEsol, and then, with r²SCAN, the best at each charge that the defect held. A relaxation stops, often at its first step in the second functional, once it is predicted to gain under 4 meV more in the first or 8 meV in the second, and that gain is counted. One that runs out of steps may have up to 50 meV left. The size correction (after Kumagai and Oba) uses a static permittivity of 9.2 to 10.3 by axis.", "Only the nearest neighbours are listed, so longer bonds may be left out.", "The remaining notes are on the crystal's structure and ground state.", "r²SCAN puts Cu's and Ag's filled d levels too high, so such a compound's gap is typically 0.6 to 1.1 eV too narrow, and can close."], "values": {"host_band_gap_eV": 2.09, "stable_charges": [0, -1], "further_charges_may_be_stable": true, "transition_levels": [{"charges": "0/-1", "above_valence_band_eV": 0.5, "below_conduction_band_eV": 1.59}]}, "structure": {"cell": {"a": 7.823, "b": 7.805, "c": 6.473, "beta": 126.49}, "sites": [["Cu", "4b", 0, 0.2357, 0], ["Cd", "2a", 0.4908, 0, 0.4784], ["Si", "2a", 0.9813, 0, 0.4806], ["Se", "2a", 0.3443, 0, 0.7537], ["S", "2a", 0.8945, 0, 0.7394], ["S", "4b", 0.3595, 0.2823, 0.2265]], "relaxed_in": "r²SCAN", "starting_structure": "a calculated one from the Open Quantum Materials Database"}, "ground_state": {"method": "r²SCAN", "program": "our DFT code", "energy_above_hull_meV_per_atom": 14, "magnetic_order": "none"}, "notes_on_the_results": {"notes": ["VASP then ran HSE06 on three of the defect's structures and on the perfect cell, with the atoms held. Those are the states that were stable in r²SCAN or might become so, and the hybrid hasn't tested any other charge. The valence-band top is the perfect cell's highest level, moved by r²SCAN's step from its k-point to the true top, and the gap of 2.1 eV is HSE06's by our DFT code.", "As the Fermi level rises through the gap, the defect's charge goes from 0 to −1. (0/−1) lies 0.50 eV above the valence-band top and 1.59 eV below the conduction-band bottom. No positive state was found to be stable in the gap (but no starting structure put a second hole into the first one's distortion).", "Counting from the valence-band top, the study from r²SCAN's energies, in the same gap, has (0/−1) at 0.56 eV. That study's energy at a charge of 0 isn't plain r²SCAN's, whose self-interaction tends to spread a carrier. The trapped hole's energy is taken from its orbital, as calculated in the same structure without that carrier.", "At a charge of −1, it has 1 Si at 1.68 Å, 2 Cu at 2.00 Å and 1 Cd at 2.21 Å, where Se had 1 Si at 2.28 Å, 2 Cu at 2.44 Å and 1 Cd at 2.63 Å, and lies 0.3 Å off the site. At a charge of 0, with one unpaired electron and 75% of the atoms' spin on two Cu and one N, it has 1 Si at 1.70 Å, 2 Cu at 1.93 Å and 1 Cd at 2.29 Å, where Se had 1 Si at 2.28 Å, 2 Cu at 2.44 Å and 1 Cd at 2.63 Å, and lies 0.4 Å off the site, and 2 Cu atoms have moved 0.8 Å towards the defect's site.", "With self-interaction taken out, the study in r²SCAN traps a hole 0.56 eV from the valence-band top, at a charge of 0. Methods can differ by half an eV or more on such a carrier, even on one structure."]}, "run_times": {"this_property": ["Our DFT code, r²SCAN single point (8 atoms, 60 k-points): 7 s on 4 vCPUs (AMD EPYC 9R45).", "Our DFT code, HSE06 single point with band energies (8 atoms, 100 k-points, bands at 3 k-points): 95 s on 16 vCPUs (AMD EPYC).", "Our DFT code, r²SCAN single point with band energies (8 atoms, 128 k-points, bands at 4 k-points): 14 s on 4 vCPUs (AMD EPYC).", "Our DFT code, r²SCAN DFPT Γ-point phonons, permittivity and Born charges with their ground state (8 atoms, 128 k-points, further k-points of its own for the field's response): 3.9 min on 16 vCPUs (Intel Xeon).", "pydefect, finite-size charge corrections, 15 runs: 1 to 3 s each on 4 vCPUs, summing to 31 s.", "Its runs, timed or not, include those on the perfect crystal, and the semilocal search for the defect's structures."]}}